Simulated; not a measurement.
{"formula": "SrWO4", "space_group": "P4/nbm", "property": "large polarons", "method": {"name": "r²SCAN, by Fröhlich's model and Feynman's solution of it, from the band masses, the Born charges and the vibrations at Γ", "program": "dft", "known_error": "In our tests on six simple semiconductors and halides, the electrons' coupling lay within 20% of the value that follows from measurements in five (listed by Devreese, arXiv:cond-mat/0004497) and was half of it in CuCl (whose measured phonon we took from memory), and holes, edges of d or f bands and compounds of Pb, Bi or Po weren't tested."}, "notes": ["Spin–orbit coupling is left out. Where an edge is made of the levels of W, other than s levels, it can change that carrier's mass severalfold, and the other values change with the mass.", "Masses are in electron masses, at the polar phonons' energy from each band edge, and α is the Fröhlich coupling. The model leaves out short-range forces, which can trap a carrier whatever its α.", "The remaining notes are on the crystal's structure and ground state.", "In a wide-gap oxide of Ti, V, Nb, Ta, Mo or W, the gap in r²SCAN is typically 0 to 15% below the measured edge of absorption, by our tests."], "values": {"electron_frohlich_coupling": 3.93, "electron_polaron_binding_meV": 197, "electron_polaron_mass_m_e": 3.5, "hole_frohlich_coupling": 6.86, "hole_polaron_binding_meV": null, "hole_polaron_mass_m_e": null, "mean_longitudinal_polar_phonon_meV": 47}, "structure": {"origin_choice": 2, "cell": {"a": 5.864, "c": 5.079}, "sites": [["Sr", "2a", 0.25, 0.25, 0], ["W", "2d", 0.75, 0.25, 0.5], ["O", "8m", 0.0825, 0.9175, 0.2777]], "relaxed_in": "r²SCAN", "starting_structure": "a guess, made by putting other elements into another crystal's structure, and relaxing or resizing it with learned potentials"}, "ground_state": {"method": "r²SCAN", "program": "dft", "energy_above_hull_meV_per_atom": 46, "magnetic_order": "none"}, "notes_on_the_results": {"notes": ["ε∞ is 3.42 and ε₀ is 9.20, and 1/ε∞ − 1/ε₀, as a mean over directions, is 0.183. The longitudinal polar modes that screen most lie between 22 and 110 meV. One mean stands for them only roughly.", "Electrons, at Γ: the conductivity mass is 1.4, and α uses ⟨√m⟩² = 1.4. Summed over the polar modes, α is 3.93, and with a mean phonon of 47 meV the length √(ħ/2mω) is 7.5 Å. The polaron is bound by 197 meV, and its mass is 3.5.", "Holes, at Γ: the conductivity mass is 3.7, and α uses ⟨√m⟩² = 4.3, over 2 bands. Summed over the polar modes, α is 6.86, and with a mean phonon of 48 meV the length √(ħ/2mω) is 4.3 Å. The polaron is bound by 375 meV, and its mass is 140. With the band's anisotropy, the coupling is taken to add to the polaron's mass as α = 8.22 would in a round band. The bands' mixing, which is left out, would make the polaron heavier. By direction and band, the masses run from about 0.85 to 13 or more, so one mass stands for them only roughly. The polaron's binding and mass count as no value, since so strongly coupled a carrier may well trap itself and hop, which a large polaron's model doesn't describe. At 0.76 Å⁻¹ from this edge the band is still within 0.04 eV of it, where even the heaviest fitted mass would put it 0.17 eV away. So the band is flatter along that way than the model takes it to be, or has another valley there, and these carriers' values are rough.", "The remaining notes are on the crystal's structure and ground state.", "The crystal's relaxation began in space group P2/c with 12 atoms in the primitive cell, and ended within 0.03 Å of the higher symmetry of space group P4/nbm.", "The crystal lies 46 meV per atom above another structure of this formula, one from the Materials Project in space group I4_1/a."]}, "run_times": {"this_property": ["r²SCAN DFPT Γ-point phonons, permittivity and Born charges with their ground state (12 atoms, 48 k-points, further k-points of its own for the field's response): 15 s on 16 vCPUs (AMD EPYC).", "r²SCAN single point with band energies, 3 runs (12 atoms, 48 k-points): from 6 s (bands at 5 k-points) to 10 s (bands at 56 k-points) on 4 vCPUs (AMD EPYC), summing to 23 s.", "Together these used 5.5 vCPU-minutes."]}}